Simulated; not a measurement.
{"formula": "AgGeSbO5", "space_group": "C2/c", "property": "point defect", "of": {"defect": "Ag on Sb's site"}, "method": {"name": "HSE06 supercell at one k-point, with the atoms held where r²SCAN left them after a search in PBEsol, and corrected for its size, with a higher spin's energy counted from its closed shell's by a second code", "program": "VASP 6.6.1, with our DFT code for the band gap and the permittivities, our DFT code for the energy of a higher spin against its closed shell, and pydefect 0.10.1 for the correction", "known_error": "This sort of defect wasn't checked systematically, but donors' levels deeper than 0.1 eV were 0.3 eV from measured ones on average, and anion vacancies' 0.5 eV. None of those checks against measurement had a state whose energy was counted from its closed shell's by a second code, as one is here."}, "notes": ["Charges from 0 to −4 were calculated, in a supercell of 80 atoms whose images lie 10.3 Å apart. There, at one mean-value k-point, away from Γ, VASP relaxed 17 defect structures with PBEsol, and then, with r²SCAN, the best at each charge that the defect held. A relaxation stops, often at its first step in the second functional, once it is predicted to gain under 4 meV more in the first or 8 meV in the second, and that gain is counted. One that runs out of steps may have up to 50 meV left. The size correction (after Kumagai and Oba) uses a static permittivity of 9.2 to 12.0 by axis.", "The remaining notes are on the crystal's structure and ground state.", "r²SCAN puts Cu's and Ag's filled d levels too high, so such a compound's gap is typically 0.8 to 1.5 eV too narrow, and can close."], "caution": "Some of these results are doubtful; see the notes after them.", "structure": {"cell": {"a": 6.84, "b": 8.999, "c": 7.301, "beta": 115.1}, "sites": [["Ag", "4e", 0, 0.3361, 0.25], ["Ge", "4e", 0, 0.6876, 0.25], ["Sb", "4a", 0, 0, 0], ["O", "4e", 0, 0.0754, 0.25], ["O", "8f", 0.1061, 0.2003, 0.6164], ["O", "8f", 0.1964, 0.4319, 0.9195]], "relaxed_in": "r²SCAN", "starting_structure": "a calculated one from the Alexandria database"}, "values": {"host_band_gap_eV": 2.1, "stable_charges": [0, -1, -2], "further_charges_may_be_stable": true, "transition_levels": [{"charges": "0/-1", "above_valence_band_eV": 1.03, "below_conduction_band_eV": 1.08}, {"charges": "-1/-2", "above_valence_band_eV": 1.08, "below_conduction_band_eV": 1.02}]}, "ground_state": {"method": "r²SCAN", "program": "our DFT code", "energy_above_hull_meV_per_atom": 17, "magnetic_order": "none"}, "notes_on_the_results": {"notes": ["VASP then ran HSE06 on four of the defect's structures and on the perfect cell, with the atoms held. Those are the states that were stable in r²SCAN or might become so, with any other spin that lay lowest in PBEsol but that neither of the two could hold, and the hybrid hasn't tested any other charge. The valence-band top is the perfect cell's highest level, moved by r²SCAN's step from its k-point to the true top, and the gap of 2.1 eV is HSE06's by our DFT code. These values leave out spin–orbit coupling, which narrows the ground state's gap by 0.05 eV.", "As the Fermi level rises through the gap, the defect's charge goes from 0 to −1, then −2. (0/−1) lies 1.03 eV above the valence-band top and 1.08 eV below the conduction-band bottom. (−1/−2) lies 1.08 eV above the valence-band top and 1.02 eV below the conduction-band bottom. No positive state was found to be stable in the gap.", "At a charge of −2, it has 4 O at 2.00 to 2.07 Å, where Sb had 6 O at 1.95 to 2.00 Å (of which 2 O are now 2.45 Å away). At a charge of −1, with one unpaired electron and 82% of the atoms' spin on three O and three Ag, it has 6 O at 2.01 to 2.31 Å, where Sb had 6 O at 1.95 to 2.00 Å. At a charge of 0, with two unpaired electrons and 69% of the atoms' spin on two Ag and two O, it has 6 O at 2.01 to 2.31 Å, where Sb had 6 O at 1.95 to 2.00 Å.", "Where a closed shell's last filled and first empty orbitals lay close in energy and were at least partly localised, our DFT code relaxed it in r²SCAN both without spin and as a triplet. For the charge of 0, where they lay 0.22 eV apart, the triplet was then relaxed in VASP too, and there it lies 0.02 eV lower than the closed shell, and so takes its place. So the spin at 0 is unsure in r²SCAN. The same test on that triplet gave a quintet, which lies 0.23 eV higher than the triplet. For the charge of −2, where they lay 0.61 eV apart, the triplet lies 0.18 eV higher than the closed shell. So the spin at −2 is unsure in r²SCAN. Our DFT code then ran HSE06 on both spins, each held at its own structure in r²SCAN. The higher spin's energy is VASP's for the closed shell plus our DFT code's difference, and its atoms' spins are our DFT code's, by Hirshfeld's partition. In HSE06 the triplet at 0 is 0.45 eV lower than the closed shell, and takes its place. In HSE06 the quintet at 0 is 0.07 eV lower than the closed shell. In HSE06 the triplet at −2 is 0.15 eV higher than the closed shell. No state with opposed spins and no net moment was sought.", "At a charge of 0, HSE06 leaves a force of 0.9 eV/Å, net of any in the perfect cell, on an atom, so that state might gain up to some tenths of an eV by relaxing.", "Where Ag has a partly filled d or f shell, its levels are less sure, since its structures and spins come from semilocal functionals, and a hybrid too can misplace such a shell. No run was made at a positive charge, since the search stops where PBEsol shows no level of the defect's own for more holes, so such a state isn't ruled out. Not every starting structure settled in the search for a distortion that traps a hole at a charge of −2, so a lower state at a charge of −1 may have been missed.", "Each charge's spin was chosen at a k-point that splits degenerate levels, and in PBEsol unless another came close there or a triplet was run as above, so a higher one may be the true one. Only the nearest neighbours are listed, so longer bonds may be left out.", "The charge −1 is stable by only 0.03 eV, which is within this method's error, so it may not be stable at all."]}, "run_times": {"this_property": ["Our DFT code, r²SCAN single point (16 atoms, 48 k-points): 9 s on 4 vCPUs (Intel Xeon).", "Our DFT code, HSE06 single point with band energies (16 atoms, 84 k-points, bands at 2 k-points): 87 s on 16 vCPUs (AMD EPYC).", "Our DFT code, r²SCAN single point with band energies (16 atoms, 100 k-points, bands at 4 k-points): 13 s on 4 vCPUs (Intel Xeon).", "Our DFT code, r²SCAN DFPT Γ-point phonons, permittivity and Born charges with their ground state (16 atoms, 120 k-points, further k-points of its own for the field's response): 1.9 min on 16 vCPUs (AMD EPYC).", "pydefect, finite-size charge corrections, 35 runs: 2 to 4 s each on 4 vCPUs, summing to 83 s.", "Our DFT code, r²SCAN relaxation of a supercell's atoms, to compare its spins, 6 runs (80 atoms, 1 k-point): from 1.9 min (3 steps) to 12 min (spin-polarised, 6 steps) on 4 vCPUs (Intel Xeon), summing to 37 min.", "Our DFT code, HSE06 single point of a supercell, to compare its spins, 5 runs (80 atoms, 1 k-point): from 4.0 min to 18 min (both of those: spin-polarised) on 4 vCPUs (Intel Xeon), summing to 47 min.", "Its runs, timed or not, include those on the perfect crystal, and the semilocal search for the defect's structures."]}}